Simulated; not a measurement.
{"formula": "Ag6AuSn2", "space_group": "C2/c", "property": "vacancy", "of": {"defect": "Sn vacancy", "charge": 0}, "method": {"name": "r²SCAN supercell, relaxed in a fixed cell", "program": "dft", "known_error": "In 25 pure metals the vacancy's energy was 0.3 eV from the measured one on average and up to 1.1 eV off; no alloy or metallic compound was checked, and of magnetic compounds only two oxides, whose O vacancies were 0.3 and 0.9 eV too high."}, "notes": ["The values leave out spin–orbit coupling.", "The remaining notes are on the crystal's structure and ground state.", "r²SCAN puts grey tin, the reference for Sn, about 0.1 eV per atom too far below white tin, the metal (against the real difference in Mehl et al., arXiv:2010.07168). So a metal's formation energy can be about 0.1 eV too high for each Sn atom, as our fit to measured intermetallics also finds, with a wide scatter. That changes its energy above the hull only where elemental Sn is a competing phase."], "structure": {"cell": {"a": 10.819, "b": 10.125, "c": 7.528, "beta": 123.7}, "sites": [["Ag", "8f", 0.0354, 0.1331, 0.4639], ["Ag", "8f", 0.0933, 0.4053, 0.1772], ["Ag", "8f", 0.2296, 0.3419, 0.6275], ["Au", "4e", 0, 0.6736, 0.25], ["Sn", "8f", 0.1949, 0.0966, 0.9428]], "relaxed_in": "r²SCAN", "starting_structure": "a calculated one from the Alexandria database"}, "values": {"formation_energy_with_its_atom_put_in_its_element_eV": null, "element_as": null, "change_of_net_moment_muB": null}, "ground_state": {"method": "r²SCAN", "program": "dft", "energy_above_hull_meV_per_atom": 74, "magnetic_order": "none"}, "notes_on_the_results": {"notes": ["Its energy isn't settled. One Au lies 7.7 Å away, about as far as the supercell reaches, yet its bond to one Ag, which is 5.8 Å from the defect, goes from 3.15 to 3.44 Å. So the distortion may be that of the defect and its copies together, and a lone one's may differ. In a supercell of 72 atoms that repeats every 10.8 Å, the calculation gave 0.19 eV for the vacancy, against grey Sn (space group Fd-3m). A lone vacancy's energy in this crystal may be very different, so nothing here counts as a value. A learned potential (PET-OMat) gave DFT its first guess."]}, "run_times": {"this_property": ["The learned potential PET-OMat, relaxations of a supercell with a vacancy (71 atoms, 1 defect position): 35 s on 16 vCPUs (AMD EPYC).", "r²SCAN relaxation in a fixed cell, 3 runs (16 k-points): from 2.4 min (71 atoms, 6 steps) to 4.6 min (72 atoms, 5 steps) on 16 vCPUs, summing to 12 min.", "r²SCAN single point, 8 runs: from 56 s (18 atoms, 480 k-points) to 15 min (72 atoms, 120 k-points) on 16 vCPUs, summing to 45 min.", "r²SCAN single point (18 atoms, 4×4×4 k-mesh): 33 s on 4 vCPUs (Intel Xeon).", "Together these used 15 vCPU-hours.", "Its runs, timed or not, include those on the perfect crystal, but not any shared ones behind its element's energy."]}}